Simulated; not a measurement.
{"series": "added Cl (3/4 for each (1×1) cell), on bare (100) faces of the class: group IV", "what_changes": "the material, and with it the slab's cell and thickness", "about": "These values are gathered from the members' own records, and the series may have further members that aren't given here. A pair of members is compared in the methods that have both. The methods disagree on it if two put it in opposite orders, each by more than any stated margin, and it's otherwise too close to tell if one is within that margin. Signs are counted likewise. A percentage is null where the mean size is within the margin. Agreement between methods doesn't show that they're right.", "quantities": [{"quantity": "the mean energy of 1/2 Cl₂(g) → Cl(surface), in eV", "methods_and_checks": ["r²SCAN+rVV10, on the lowest structures that a search on learned potentials and DFT's relaxations found. A mean or a change counts from the starting surface. RPBE, rev-vdW-DF2 and HSE06 are single points on the r²SCAN+rVV10 structures and lattice, and of those only rev-vdW-DF2 has dispersion. The cell keeps the untreated lattice, so a modified layer can be strained. Energies have no zero-point, thermal or spin–orbit terms, and none is a barrier. Against measurements, r²SCAN+rVV10 overbound atoms on metals by a mean 12% of their bonds (28% for halogens), where RPBE erred by 5%, and its shifts of levels were off by 38%. Both missed our marks. No binding energy was checked on a semiconductor."], "members": [{"member": "bare Ge(100), with buckled dimers (p(2×2)), at 4.7 per nm²", "note": "The added atoms lie on the surface, and break none of its back bonds.", "r²SCAN+rVV10": -2.25, "RPBE": -1.77, "rev-vdW-DF2": -1.98, "HSE06": -2.06}, {"member": "bare Si(100), with buckled dimers (p(2×2)), at 5.1 per nm²", "note": "The added atoms lie on the surface, and break none of its back bonds.", "r²SCAN+rVV10": -2.84, "RPBE": -2.37, "rev-vdW-DF2": -2.61, "HSE06": -2.67}, {"member": "bare Si₀.₅Ge₀.₅(100), with buckled dimers (p(2×2)), at 4.9 per nm²", "note": "The added atoms lie on the surface, and break none of its back bonds.", "r²SCAN+rVV10": -2.54, "RPBE": -2.05, "rev-vdW-DF2": -2.28, "HSE06": -2.36}, {"member": "bare diamond(100), with symmetric dimers (2×1), at 11.9 per nm²", "note": "The added atoms lie on the surface, and break none of its back bonds.", "r²SCAN+rVV10": -1.48, "RPBE": -0.71, "rev-vdW-DF2": -1.28, "HSE06": -1.19}], "agreement": {"margin": 0.03, "all methods": {"on_each_member's_sign": {"agree": 4, "disagree": 0}, "on_each_pair's_order": {"agree": 6, "disagree": 0}}, "RPBE against r²SCAN+rVV10": {"on_each_member's_sign": {"agree": 4, "disagree": 0}, "on_each_pair's_order": {"agree": 6, "disagree": 0}, "mean_difference": 0.552, "mean_absolute_difference_as_percent_of_the_mean_size": 24.3, "mean_absolute_difference_in_changes_between_members_as_percent_of_their_mean_size": 20.8}, "rev-vdW-DF2 against r²SCAN+rVV10": {"on_each_member's_sign": {"agree": 4, "disagree": 0}, "on_each_pair's_order": {"agree": 6, "disagree": 0}, "mean_difference": 0.24, "mean_absolute_difference_as_percent_of_the_mean_size": 10.5, "mean_absolute_difference_in_changes_between_members_as_percent_of_their_mean_size": 5.5}, "HSE06 against r²SCAN+rVV10": {"on_each_member's_sign": {"agree": 4, "disagree": 0}, "on_each_pair's_order": {"agree": 6, "disagree": 0}, "mean_difference": 0.208, "mean_absolute_difference_as_percent_of_the_mean_size": 9.1, "mean_absolute_difference_in_changes_between_members_as_percent_of_their_mean_size": 8.5}}}, {"quantity": "the rise of the vacuum level over the slab's inside, in eV", "methods_and_checks": ["r²SCAN+rVV10, on the lowest structures that a search on learned potentials and DFT's relaxations found. A mean or a change counts from the starting surface. RPBE, rev-vdW-DF2 and HSE06 are single points on the r²SCAN+rVV10 structures and lattice, and of those only rev-vdW-DF2 has dispersion. The cell keeps the untreated lattice, so a modified layer can be strained. Energies have no zero-point, thermal or spin–orbit terms, and none is a barrier. Against measurements, r²SCAN+rVV10 overbound atoms on metals by a mean 12% of their bonds (28% for halogens), where RPBE erred by 5%, and its shifts of levels were off by 38%. Both missed our marks. No binding energy was checked on a semiconductor."], "members": [{"member": "bare Ge(100), with buckled dimers (p(2×2)), at 4.7 per nm²", "r²SCAN+rVV10": 1.17, "RPBE": 1.21, "rev-vdW-DF2": 1.2, "HSE06": 1.28}, {"member": "bare Si(100), with buckled dimers (p(2×2)), at 5.1 per nm²", "r²SCAN+rVV10": 0.56, "RPBE": 0.58, "rev-vdW-DF2": 0.59, "HSE06": 0.65}, {"member": "bare Si₀.₅Ge₀.₅(100), with buckled dimers (p(2×2)), at 4.9 per nm²", "r²SCAN+rVV10": 0.84, "RPBE": 0.88, "rev-vdW-DF2": 0.89, "HSE06": 0.94}, {"member": "bare diamond(100), with symmetric dimers (2×1), at 11.9 per nm²", "r²SCAN+rVV10": 0.01, "RPBE": -0.09, "rev-vdW-DF2": -0.19, "HSE06": 0.02}], "agreement": {"margin": 0.03, "all methods": {"on_each_member's_sign": {"agree": 3, "disagree": 0, "too_close_to_tell": 1}, "on_each_pair's_order": {"agree": 6, "disagree": 0}}, "RPBE against r²SCAN+rVV10": {"on_each_member's_sign": {"agree": 3, "disagree": 0, "too_close_to_tell": 1}, "on_each_pair's_order": {"agree": 6, "disagree": 0}, "mean_difference": 0.0, "mean_absolute_difference_as_percent_of_the_mean_size": 7.8, "mean_absolute_difference_in_changes_between_members_as_percent_of_their_mean_size": 11.7}, "rev-vdW-DF2 against r²SCAN+rVV10": {"on_each_member's_sign": {"agree": 3, "disagree": 0, "too_close_to_tell": 1}, "on_each_pair's_order": {"agree": 6, "disagree": 0}, "mean_difference": -0.0225, "mean_absolute_difference_as_percent_of_the_mean_size": 12.0, "mean_absolute_difference_in_changes_between_members_as_percent_of_their_mean_size": 19.9}, "HSE06 against r²SCAN+rVV10": {"on_each_member's_sign": {"agree": 3, "disagree": 0, "too_close_to_tell": 1}, "on_each_pair's_order": {"agree": 6, "disagree": 0}, "mean_difference": 0.0775, "mean_absolute_difference_as_percent_of_the_mean_size": 12.0, "mean_absolute_difference_in_changes_between_members_as_percent_of_their_mean_size": 8.2}}}]}